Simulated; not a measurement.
{"formula": "(NH4)2In2B2P4O16(OH)2", "space_group": "P-1", "property": "large polarons", "method": {"name": "r²SCAN, by Fröhlich's model and Feynman's solution of it, from the band masses, the Born charges and the vibrations at Γ", "program": "dft", "known_error": "In our tests on six simple semiconductors and halides, the electrons' coupling lay within 20% of the value that follows from measurements in five (listed by Devreese, arXiv:cond-mat/0004497) and was half of it in CuCl (whose measured phonon we took from memory), and holes, edges of d or f bands and compounds of Pb, Bi or Po weren't tested."}, "notes": ["Spin–orbit coupling is left out. Where an edge is made of the levels of In, other than s levels, it can change that carrier's mass severalfold, and the other values change with the mass.", "Masses are in electron masses, at the polar phonons' energy from each band edge, and α is the Fröhlich coupling. The model leaves out short-range forces, which can trap a carrier whatever its α.", "Here k is in the reciprocal vectors of the cell that is given.", "The remaining notes are on the crystal's structure and ground state.", "The gap in r²SCAN is typically 20 to 30% too narrow, by our tests."], "structure": {"cell": {"a": 5.313, "b": 8.48, "c": 8.444, "alpha": 87.18, "beta": 80.7, "gamma": 86.42}, "sites": [["N", "2i", 0.2165, 0.3447, 0.1088], ["H", "2i", 0.1052, 0.8806, 0.5324], ["H", "2i", 0.0688, 0.2829, 0.0814], ["H", "2i", 0.1463, 0.4517, 0.1544], ["H", "2i", 0.3447, 0.3624, 0.0057], ["H", "2i", 0.3058, 0.282, 0.193], ["In", "2i", 0.2218, 0.8181, 0.21], ["B", "2i", 0.3934, 0.7244, 0.5675], ["P", "2i", 0.2819, 0.932, 0.8109], ["P", "2i", 0.301, 0.4165, 0.6892], ["O", "2i", 0.044, 0.985, 0.7348], ["O", "2i", 0.0499, 0.3603, 0.7791], ["O", "2i", 0.2294, 0.8128, 0.4662], ["O", "2i", 0.2018, 0.8233, 0.9593], ["O", "2i", 0.2478, 0.5955, 0.6542], ["O", "2i", 0.3688, 0.3327, 0.5273], ["O", "2i", 0.4288, 0.0683, 0.8481], ["O", "2i", 0.4643, 0.8296, 0.6846], ["O", "2i", 0.4819, 0.6083, 0.212]], "relaxed_in": "r²SCAN", "starting_structure": "a measured one from the Crystallography Open Database"}, "values": {"electron_frohlich_coupling": 2.51, "electron_polaron_binding_meV": 192, "electron_polaron_mass_m_e": 1.0, "hole_frohlich_coupling": 8.45, "hole_polaron_binding_meV": null, "hole_polaron_mass_m_e": null, "mean_longitudinal_polar_phonon_meV": 74}, "ground_state": {"method": "r²SCAN", "program": "dft", "energy_above_hull_meV_per_atom": 0, "magnetic_order": "none"}, "notes_on_the_results": {"notes": ["ε∞ is 2.59 and ε₀ is 6.06, and 1/ε∞ − 1/ε₀, as a mean over directions, is 0.220. The longitudinal polar modes that screen most lie between 28 and 159 meV. One mean stands for them only roughly.", "Electrons, at Γ: the conductivity mass is 0.62, and α uses ⟨√m⟩² = 0.61. Summed over the polar modes, α is 2.51, and with a mean phonon of 74 meV the length √(ħ/2mω) is 9.2 Å. The polaron is bound by 192 meV, and its mass is 1.0.", "Holes, at a point near k = (0.03, −0.21, 0.22): the conductivity mass is 7.3, and α uses ⟨√m⟩² = 7.1. Summed over the polar modes, α is 8.45, and with a mean phonon of 75 meV the length √(ħ/2mω) is 2.7 Å. The polaron is bound by 782 meV, and its mass is 510. With the band's anisotropy, the coupling adds to the polaron's mass, to first order, as α = 10.54 would in a round band. By direction and band, the masses run from about 3.2 to 47 or more, so one mass stands for them only roughly. The polaron's binding and mass count as no value, since so strongly coupled a carrier may well trap itself and hop, which a large polaron's model doesn't describe.", "Each band within 0.12 eV of an edge is calculated out to 0.4 Å⁻¹ from it, and interpolated smoothly between the calculated directions. The conductivity mass is from the carriers' mean squared speed in those bands, by Boltzmann's weights. Their kT is set to two fifths of the phonons' energy, so that a parabolic band's current would be carried at that energy.", "For the coupling and the range of masses, a band is taken as a parabola in each direction, which understates α and the polaron's mass where it flattens further out. Where it doesn't reach the phonons' energy, the parabola is fitted where it comes nearest to that, and is rough. In the coupling, a split-off band counts by its Boltzmann factor at 300 K, or is left out if it's over 0.04 eV away and flat in some direction. A polaron's mass is the conductivity mass times the factor that Feynman's whole solution gives for the ellipsoid that best fits its band."]}, "run_times": {"this_property": ["r²SCAN DFPT Γ-point phonons, permittivity and Born charges with their ground state (38 atoms, 32 k-points, further k-points of its own for the field's response): 2.3 min on 16 vCPUs (Intel Xeon).", "r²SCAN single point with band energies, 3 runs (38 atoms, 32 k-points): from 16 s (bands at 1 k-point) to 37 s (bands at 393 k-points) on 16 vCPUs, summing to 71 s.", "Together these used 56 vCPU-minutes."]}}